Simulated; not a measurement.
{"formula": "TiNiGe", "space_group": "F-43m", "property": "infrared spectrum", "method": {"name": "r²SCAN, from the harmonic vibrations at Γ and the Born charges", "program": "dft", "known_error": "In our tests of r²SCAN on 200 measured infrared and Raman lines of 41 crystals, half of the frequencies were within 1.6% and nine in ten within 7%, soft ones worst, but no intensity was compared with a measurement."}, "notes": ["By symmetry, the optical modes are 2T2, seen in both Raman and infrared spectra.", "Only a few kinds of bond are examined in naming a mode's motion, so it may also stretch others.", "The lines are at their harmonic, transverse frequencies. Stability away from Γ wasn't calculated. Intensities are areas, averaged over directions and for a mole of the formula as it's written. A relative one has the largest as 100. Only the main shares of the kinetic energy are given.", "The remaining notes are on the crystal's structure and ground state.", "In an intermetallic compound, boride, carbide or silicide of a transition metal, the gap in r²SCAN can be too wide as well as too narrow."], "structure": {"cell": {"a": 5.619}, "sites": [["Ti", "4a", 0, 0, 0], ["Ni", "4c", 0.25, 0.25, 0.25], ["Ge", "4b", 0.5, 0.5, 0.5]], "relaxed_in": "r²SCAN", "starting_structure": "a calculated one from the Alexandria database"}, "values": {"infrared_active_lines": 2, "strongest_line_cm-1": 286, "its_intensity_km_per_mol": 1293, "total_intensity_km_per_mol": 1367, "highest_polar_longitudinal_frequency_cm-1": 328, "lines": [{"frequency_cm-1": 245, "symmetry": "T2", "relative_intensity": 6, "raman_active": true, "kinetic_energy": "Ge 59%, Ni 22%, Ti 18%", "motion": "stretches Ni–Ge"}, {"frequency_cm-1": 286, "symmetry": "T2", "relative_intensity": 100, "raman_active": true, "kinetic_energy": "Ti 55%, Ni 45%"}]}, "ground_state": {"method": "r²SCAN", "program": "dft", "energy_above_hull_meV_per_atom": 0, "magnetic_order": "none"}, "notes_on_the_results": {"notes": ["The Born charges, as means over directions and each element's atoms, are 2.95 for Ti, −3.99 for Ni and 1.04 for Ge. A flat surface's strongest phonon polariton, at which the permittivity is −1, lies at 326 cm⁻¹."]}, "run_times": {"this_property": ["r²SCAN DFPT Γ-point phonons, permittivity and Born charges with their ground state (3 atoms, 7×7×7 k-mesh, further k-points of its own for the field's response): 19 s on 4 vCPUs (Intel Xeon)."]}}